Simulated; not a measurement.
{"formula": "GeAs", "space_group": "R3m", "property": "electric field gradients and quadrupole couplings", "method": {"name": "r²SCAN+rVV10", "program": "dft", "known_error": "In our tests on 74 crystals, 83 quadrupole couplings of various elements lay typically 10% from the measured ones, and within 25% four times in five, though small ones can be far off."}, "notes": ["The gradients are for atoms at rest. Vzz is the tensor's principal value of largest size. A coupling is the size of eQVzz/h, for the isotope's tabulated quadrupole moment Q (Stone, IAEA, INDC(NDS)-0833, 2021). A site's number counts its element's sites in the structure's order."], "caution": "Some of these results are doubtful; see the notes after them.", "structure": {"cell": {"a": 3.765, "c": 23.579}, "sites": [["Ge", "3a", 0, 0, 0], ["Ge", "3a", 0, 0, 0.104], ["As", "3a", 0, 0, 0.2858], ["As", "3a", 0, 0, 0.485]], "relaxed_in": "r²SCAN+rVV10", "starting_structure": "a calculated one from the Alexandria database"}, "values": {"sites": {"Ge1": {"Vzz_1e21_V_per_m2": -1.43, "asymmetry": 0.0, "isotope": "73Ge", "quadrupole_coupling_size_MHz": 6.79, "highest_NQR_line_MHz": 1.13}, "Ge2": {"Vzz_1e21_V_per_m2": -1.7, "asymmetry": 0.0, "isotope": "73Ge", "quadrupole_coupling_size_MHz": 8.04, "highest_NQR_line_MHz": 1.34}, "As1": {"Vzz_1e21_V_per_m2": -8.8, "asymmetry": 0.0, "Vzz_axis": "along c", "isotope": "75As", "quadrupole_coupling_size_MHz": 66.2, "highest_NQR_line_MHz": 33.1}, "As2": {"Vzz_1e21_V_per_m2": -8.54, "asymmetry": 0.0, "Vzz_axis": "along c", "isotope": "75As", "quadrupole_coupling_size_MHz": 64.2, "highest_NQR_line_MHz": 32.1}}}, "ground_state": {"method": "r²SCAN+rVV10", "program": "dft", "energy_above_hull_meV_per_atom": 20, "magnetic_order": "none"}, "notes_on_the_results": {"notes": ["By Löwdin's projections, As1's p orbital along the axis of Vzz holds 1.29 electrons, and the two across it 1.04 each on average; As2's p orbital along the axis of Vzz holds 1.29 electrons, and the two across it 1.04 each on average. These counts move charge from anions to cations, so they compare only between sites with like neighbours, and to about 0.03 electron. In our tests such counts followed large changes of a gradient, but not always those of about 10%.", "At Ge1 and Ge2, a coarser mesh of k-points may change the gradient by up to a quarter, or by 0.04 × 10²¹ V/m² where it is small.", "The remaining notes are on the crystal's structure and ground state.", "The crystal's relaxation began in space group Cm with 4 atoms in the primitive cell, and ended within 0.03 Å of the higher symmetry of space group R3m.", "The crystal lies 20 meV per atom above another structure of this formula, one from the Materials Project in space group C2/m.", "The ground state's bands, in r²SCAN+rVV10, touch or overlap only slightly, and that functional can close a real gap."]}, "run_times": {"this_property": ["r²SCAN+rVV10 single point with electric field gradients, 2 runs (4 atoms): 13 s (4,624 k-points) and 24 s (10,800 k-points) on 16 vCPUs (AMD EPYC).", "r²SCAN+rVV10 single point (4 atoms, 2,268 k-points): 64 s on 4 vCPUs (AMD EPYC).", "Together these used 14 vCPU-minutes."]}}